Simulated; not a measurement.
{"formula": "SrCu4Ag", "space_group": "F-43m", "property": "orbital make-up of the electronic states", "method": {"name": "r²SCAN, with Löwdin's projections of the states", "program": "our DFT code", "known_error": "In our tests on 61 crystals, our DFT code and VASP agreed within 0.05 eV on a centre and 1 point on a share nine times in ten, but another choice of orbitals often changes a share by 10 to 60% of itself, and typically moves a centre by 0.1 eV, or by 0.3 for an early metal's d and 0.7 for a metal's p."}, "notes": ["Our DFT code projects the states on free atoms' orbitals, made orthogonal by Löwdin's method, and our own script averages over energy, so counts and shares are approximate.", "A shell's centre is the mean energy of the middle 80% of its filled states, over all its element's atoms, and its marks are the means around their 10% and 90% points. Its count includes its share of the bonds, so a formally empty shell has one too.", "Energies are from the Fermi level, and states are counted down to −12 eV. A shell may have gaps between its marks, so its centre is a mean and needn't be a level. Weight in a distant band can pull a mark far out, and the centre too.", "Densities of states are of both spins, and are converged to about 5%, except beside narrow peaks and in dips. Those at the Fermi level are averaged over about 0.1 eV, so beside a steep edge they take in its tail.", "The empty d shell of Sr is projected on for the shares, and not for the counts.", "The d shell of Sr is wide enough to take in part of the neighbours' states, so its weight at the Fermi level can be too high."], "caution": "Some of these results are doubtful; see the notes after them.", "values": {"filled_shells": {"Cu 3d": {"electrons_per_atom": 9.8, "centre_eV": -3.07, "lower_mark_eV": -4.1, "upper_mark_eV": -2.2}, "Ag 4d": {"electrons_per_atom": 9.9, "centre_eV": -5.05, "lower_mark_eV": -5.6, "upper_mark_eV": -3.6}}, "states_at_the_fermi_level_per_eV_per_atom": 0.53, "mean_states_per_eV_per_atom_in_ranges_from_the_fermi_level": {"−1.5 to 0 eV": 0.26, "−0.3 to 0 eV": 0.32, "0 to 0.3 eV": 0.67, "0 to 1.5 eV": 0.33}, "shares_at_the_fermi_level_percent": {"Sr 4d": 30, "Cu 3d": 17, "Ag 4d": 1, "the rest": 52}, "states_at_the_fermi_level_per_eV_per_atom_of_its_element": {"Sr 4d": 0.97, "Cu 3d": 0.14, "Ag 4d": 0.022}}, "structure": {"cell": {"a": 7.268}, "sites": [["Sr", "4a", 0, 0, 0], ["Cu", "16e", 0.6232, 0.6232, 0.6232], ["Ag", "4c", 0.25, 0.25, 0.25]], "relaxed_in": "r²SCAN", "starting_structure": "a calculated one from the Alexandria database"}, "ground_state": {"method": "r²SCAN", "program": "our DFT code", "energy_above_hull_meV_per_atom": 107, "magnetic_order": "none"}, "notes_on_the_results": {"notes": ["Within 1.5 eV of the Fermi level the density of states, per eV and atom and averaged over about 0.1 eV, is highest (0.68) at +0.15 eV. It stays above half of that from −0.13 to +0.42 eV. Within 1.5 eV of the Fermi level it is lowest (0.046) at the upper end of that range.", "The rest of the states lies in shells that aren't named, such as most elements' outer s, or in no orbital, as between the atoms. At the Fermi level it is so large that the named shells are a poor description. Most metals' empty p shells aren't projected on, so their neighbours' counts and shares take in part of that weight.", "The remaining notes are on the crystal's structure and ground state.", "Another structure of this formula, one from the Materials Project in space group Cmmm, lies 73 meV per atom below the crystal."]}, "run_times": {"this_property": ["Our DFT code, r²SCAN single point with density of states, 2 runs (6 atoms, 9×9×9 k-mesh, 16×16×16 k-mesh for the density of states): 55 s each on 4 vCPUs (Intel Xeon).", "Of these, the runs added for the analysis of the shells (methods run: r²SCAN) used 3.7 vCPU-minutes.", "Of these, the runs added for the analysis of the Fermi level (methods run: r²SCAN) used 3.7 vCPU-minutes.", "A calculation may also rest on runs that weren't added for it."]}}